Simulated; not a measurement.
{"formula": "YScZn2Sn2", "space_group": "P6_3/mmc", "property": "phonon-limited electrical resistivity", "method": {"name": "Harmonic phonons and their coupling to the electrons by linear response in PBEsol, with spin–orbit coupling, and then the Boltzmann equation, whose result our own script scales to the converged plasma energy", "program": "dft", "known_error": "In our tests on 16 heavy metals it gave 0.6 to 1.3 times the measured resistivities, and typically 0.85 times."}, "notes": ["Y and Sc are ordered here on sites with like surroundings, over which a real sample may mix them at random. The resistivity is the ordered model's. Scattering by disorder is left out, and can far outweigh the phonons', so the disordered alloy's may be many times higher.", "The mesh of phonons stands for a supercell 13 Å wide. The electrons' smearing of 0.4 eV, with which the phonons were calculated, can hide a weak charge-density wave. For the sums over the Fermi surface, the phonons and their coupling were interpolated onto a much denser mesh.", "The resistivity that is given without an axis is the inverse of the conductivity's mean over directions, the mean free path is a mean too, and the plasma energy a root mean square.", "In our tests on 19 superconductors, which were without spin–orbit coupling, λ in PBEsol missed the value inferred from experiment by a factor of 1.4 on average.", "It's in PBEsol since we don't run r²SCAN's linear response with spin–orbit coupling."], "caution": "Some of these results are doubtful; see the notes after them.", "structure": {"cell": {"a": 4.387, "c": 15.775}, "sites": [["Y", "2a", 0, 0, 0], ["Sc", "2b", 0, 0, 0.25], ["Zn", "4f", "1/3", "2/3", 0.1672], ["Sn", "4f", "1/3", "2/3", 0.6179]], "relaxed_in": "r²SCAN", "starting_structure": "a calculated one from the Open Quantum Materials Database"}, "values": {"resistivity_300K_microohm_cm": 20, "resistivity_by_axis_300K_microohm_cm": {"a": 17, "c": 31}, "resistivity_rise_300K_percent_per_K": 0.36, "resistivity_77K_microohm_cm": 3.3, "resistivity_of_8nm_wire_along_best_of_three_axes_300K_microohm_cm": 52, "current_weighted_mean_free_path_300K_nm": 20, "drude_lifetime_300K_fs": 34, "electronic_thermal_conductivity_by_wiedemann_franz_300K_W_per_m_K": 36, "plasma_energy_eV": 2.7, "plasma_energy_by_axis_eV": {"a": 2.9, "c": 2.3}, "root_mean_square_fermi_speed_1e6_m_per_s": 0.56, "states_of_both_spins_at_fermi_level_per_eV_per_atom": 0.18, "electron_phonon_coupling_lambda": 0.12, "transport_electron_phonon_coupling": 0.13, "phonon_energy_below_which_half_of_the_transport_coupling_lies_meV": 17, "phonon_energy_below_which_half_of_the_resistivity_at_77K_lies_meV": 12}, "ground_state": {"method": "r²SCAN", "program": "dft", "energy_above_hull_meV_per_atom": 0, "magnetic_order": "none"}, "notes_on_the_results": {"notes": ["The values aren't for the structure given, but for the one to which it relaxes again in PBEsol without spin–orbit coupling, where its volume is 3.7% smaller and its cell's proportions change by 4%.", "In μΩ cm, the resistivity is 1207 times the transport coupling, λ_tr, over the square of the plasma energy in eV, times 0.96 for how fully 300 K excites the phonons, and times 1.00 for the rest: the current favours the states that scatter least, and the bands change within kT of the Fermi level. The rise with temperature and the value at 77 K are by Ziman's formula, which at 77 K lay 10 to 80% above the full Boltzmann equation in our tests.", "The wire is a square one along a, the best of three directions at right angles, whose walls scatter every electron diffusely. Wires in other directions may differ: in our two tests on cubic metals, they gave up to 7% more in NiAl, and about twice as much in ReO₃.", "The mean free path isn't scaled to the converged plasma energy, and its convergence with the mesh for the Fermi surface wasn't checked. With an eighth of the points on the mesh for the Fermi surface, the resistivity comes out within 1%, and the wire's differs by under 1%. The full mesh's density of states is within 3% of the converged one. The phonons' own mesh wasn't refined. The phonons were calculated directly at none of the wavevectors that would double the primitive cell, so an instability there could be missed."]}, "run_times": {"this_property": ["PBEsol single point, 2 runs (12 atoms): 8 s (54 k-points) and 22 s (484 k-points) on 4 vCPUs (Intel Xeon).", "PBEsol relaxation (12 atoms, 243 k-points, 6 steps): 31 s on 4 vCPUs (Intel Xeon).", "PBEsol+SOC DFPT electron–phonon coupling with its ground state, Boltzmann resistivity and Eliashberg equations (12 atoms, 243 k-points, 9-point q-mesh, 4,608-point fine k- and q-mesh): 4.1 h on 60 vCPUs (Intel Xeon).", "Together these used 248 vCPU-hours."]}}